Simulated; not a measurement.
{"formula": "La3Pt4Ga2", "space_group": "C2/m", "property": "optical response and colour of a metal", "method": {"name": "r²SCAN", "program": "dft", "known_error": "In our tests on 21 metals, its reflectance near 633 nm missed the measured one by 4 percentage points in the median, but by 19 to 28 in copper, TiN and AuAl₂, and in an earlier test by 38 in VN."}, "notes": ["The spectrum is that of independent particles, without local fields or spin–orbit coupling. The free electrons' damping isn't calculated, but taken as 0.1 eV. The transitions between bands are smeared by 0.1 eV, and their lifetimes, which would smooth peaks and dips, are left out.", "A reflectance is a flat surface's at normal incidence, and the colour is that of its mirror reflection in daylight. They and ε are means over polarisations. The film is free-standing and has that mean ε, and the sunlight is AM1.5G. The sphere is far smaller than the wavelength, and a value for a range is a mean over photon energy. The dip is the lowest clear local minimum from 390 to 750 nm, and its place is only rough.", "r²SCAN misplaces the f levels of La, so the transitions from or to them are unreliable.", "The lowest plasmon is taken as the first energy at which ε₁ rises through zero with an ε₂ under 2, or under 5 if that zero is sharp. The strongest peak of energy loss can lie far higher. Over 8 eV ε₁ often grazes zero, so the plasmon can be many eV wide, and another zero could have counted. Its energy hasn't been tested against measurement."], "caution": "The crystal's structure or ground state is in some doubt; see the notes after the results.", "structure": {"cell": {"a": 11.215, "b": 4.348, "c": 8.933, "beta": 113.69}, "sites": [["La", "2a", 0, 0, 0], ["La", "4i", 0.3644, 0, 0.3052], ["Pt", "4i", 0.0926, 0, 0.416], ["Pt", "4i", 0.2894, 0, 0.9253], ["Ga", "4i", 0.3352, 0, 0.6653]], "relaxed_in": "r²SCAN", "starting_structure": "a calculated one from the Alexandria database"}, "values": {"unscreened_plasma_energy_of_free_electrons_eV": 3.48, "least_unscreened_plasma_energy_over_polarisations_eV": 2.74, "polarisation_of_plasmon_and_onset": "in the direction in which the crystal conducts best", "lowest_plasmon_eV": 13.0, "interband_onset_eV": null, "reflectance_percent": {"450 nm": 42, "550 nm": 43, "633 nm": 51, "650 nm": 52}, "permittivity_at_633_nm": {"ε1": -2.3, "ε2": 13}, "dip_in_reflectance": {"wavelength_nm": 510, "reflectance_percent": 41}, "interband_ε2": {"0.5 eV": 82, "0.75 eV": 44, "1 eV": 32, "1.25 eV": 25, "1.5 eV": 19, "2 eV": 13, "3 eV": 14, "5 eV": 8.1}, "plasmonic_quality_−ε1/ε2_at_633_nm": 0.18, "colour_CIELAB": {"L*": 72, "a*": 5, "b*": 2, "C*": 6}, "sunlight_absorbed_by_an_opaque_piece_percent": 43, "daylight_through_a_10_nm_film_percent": 36, "width_of_hyperbolic_range_eV": 0.0, "absorption_of_a_small_sphere_in_water_um2_per_um3": {"400 to 700 nm": 17, "700 to 1350 nm": 6.2}, "mean_interband_ε2_from_800_to_2500_nm": 36}, "ground_state": {"method": "r²SCAN", "program": "dft", "energy_above_hull_meV_per_atom": 18, "magnetic_order": "none"}, "notes_on_the_results": {"notes": ["The free electrons' plasma energy is 3.48 eV (4.1 along b, 3.5 at 5° from c and 2.7 nearly perpendicular to the bc plane). The plasmon is given for light polarised in the direction in which the crystal conducts best. That polarisation's ε₁ first rises through zero at 2.32 eV, but with an ε₂ of 12 that is too damped to count as a plasmon. The lowest zero that is sharp, or has little loss, is the plasmon at 13.00 eV.", "Up to 8 eV, the mean ε₂ of the transitions between bands has a local peak of 14 at 3.2 eV. For light polarised in the direction in which the crystal conducts best, the ε₂ of the transitions between bands is already over 1 at 0.3 eV, the lowest energy that is looked at, so no onset is given. A clear window, in which it stays under 1 just above the plasmon, is looked for only where the plasmon lies under 5 eV.", "At 633 nm, depending on the polarisation, the reflectance runs from 47 to 54%, a contrast of 7 points.", "The absorption of a small sphere of it in water has no strong, clear peak between 0.5 and 5 eV, but rises to 61 μm² per μm³ by 5 eV. The sphere's plasmon needs ε₁ near −3.5 and a small ε₂.", "From 3.07 eV to 3.63 eV, ε₁ is negative for one polarisation and positive for another, and that is the widest of several such stretches. But to count as hyperbolic it has to be larger in size than ε₂ in both, and no such range is 0.05 eV wide. Within that stretch it comes nearest at 3.37 eV, where ε is −1.3 + 12i at 33° from a and 1.8 + 16i at 57° from c.", "The remaining notes are on the crystal's structure and ground state.", "Learned potentials relaxed some other structures of this formula and put them higher, and DFT didn't calculate them, so one may still be lower."]}, "run_times": {"this_property": ["r²SCAN single point with independent-particle optics (9 atoms, 288 k-points, 180 bands, k·p interpolation between the k-points): 3.9 min on 4 vCPUs (AMD EPYC)."]}}